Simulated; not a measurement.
{"material": "amorphous SiO₂/largely crystalline HfO₂ with an oxide layer of 50% Pa and 50% Ta, at 3.6×10¹⁴ cations/cm²", "family": "thinner and thicker dipole layers between amorphous silica and largely crystalline hafnia", "design": {"dopant": "Ta", "codopant": "Pa", "share": 50, "cations": 4}, "added_cations_1e14_per_cm2": {"Pa": 1.81, "Ta": 1.81}, "method": "Learned potentials made this structure. NEP89 quenched the two films, and PET-MAD relaxed them, and then, with every mass set to 25 u, melted the middle of the stack at 5000 K, held it at 3200 K for 4.5 ps, cooled it to 1400 K in 9 ps and then to 100 K, and relaxed it. r²SCAN at 500 eV (PAW, Γ point, dipole correction) then relaxed it for up to 12 steps, towards 0.12 eV/Å. Atoms tagged 0 stayed where the potentials put them, and those tagged 2 moved as one body. The undoped stacks' and crystalline oxides' values were calculated beforehand in the DFT code, with the same PAW files. A threshold shift is the vacuum step of a blank, which is the same stack with a layer of HfO₂, less this stack's. The blank's layer has as many cations as this one. What HSE06 adds to the blank is taken from a blank with eight. No cell was tested for whether bonds still join the silica to the hafnia.", "check_against_measurements": "At this dose the method failed its check. With La, Al and Y, mean shifts from the blank were 0.165 V off, where predicting no shift gives 0.166, though the three came out in the measured order. From the stack with no layer, which wasn't the check's zero, they were 0.05 V off. The measured values were interpolated or scaled from other doses, and the other elements and quantities are unchecked at this one. No measured shift was compared for Pa. Measured with Ta alone, in other stacks: about +0.1 V from a cap of unknown dose (Sato et al., VLSI Symposium 2008).", "limits": "There is no silicon channel, gate metal or fixed charge, and the layer was put at the interface by hand. The potentials have no explicit long-range electrostatics. PET-MAD's energies favour large dipoles more than r²SCAN's do, so it probably exaggerates differences between layers. The slab's free faces can set its gap. The melt's height is fixed by an assumed volume for each oxide, which the added thickness mostly repeats.", "note": "This is one small glass. Its step scatters from glass to glass by 0.6 to 1.2 V, depending on the layer, so only the mean of many is a prediction. A state's shares are as the DFT code divides it among the atoms, and another division would give other shares.", "zero_of_the_shifts": "The blank only adds HfO₂ to HfO₂, which should shift nothing, yet its vacuum step lies 0.21 ± 0.05 V from that of the stack with no layer, for an unknown cause. So the zero of these shifts is unsure by about that much, and those from the blank were mostly more negative than the measured ones.", "threshold_shift_of_all_cells_V": {"mean": -0.216, "standard_error": 0.064, "cells": 125, "mean_from_the_stack_with_no_layer": -0.003}, "r2SCAN": {"vacuum_step_hafnia_less_silica_eV": -1.227, "slab_gap_eV": 2.701, "highest_filled_state_shares": {"Si": 0.0, "O": 0.95, "Hf": 0.05, "Ta": 0.0, "Pa": 0.0}, "lowest_empty_state_shares": {"Si": 0.0, "O": 0.09, "Hf": 0.0, "Ta": 0.0, "Pa": 0.91}, "threshold_shift_V": 0.046, "largest_force_left_eV_per_angstrom": 0.12, "dopants": {"Pa": {"effective_coordination_number": 4.8, "oxygen_bond_angstrom": 2.147, "share_of_its_oxygens_on_Si": 0.11, "share_of_its_oxygens_on_Hf": 0.78}, "Ta": {"effective_coordination_number": 4.78, "oxygen_bond_angstrom": 1.921, "share_of_its_oxygens_on_Si": 0.22, "share_of_its_oxygens_on_Hf": 0.67}}, "Si_O_Si_bridges": 46, "oxygens_on_one_Si": 4, "O_O_bonds": 0}, "structure_from_the_learned_potentials": {"cell_angstrom": [10.5, 10.5, 28.0], "elements": "Si O O O O O O O O O Si Si O Si O O O O O Si O O Si Si Si O O Si O O O O O Si Si Si Si O O O Si O Si O O Si O Si O O O O O O O Si Si O O Si O Si Si O O Si O O O O O Si Hf Hf O Hf Hf O O O Hf O Hf O O O O O O O O O O O Hf Hf O O O O O O O O O O O Hf O O O Hf O Hf Hf O Hf O O Hf O Hf Hf O O Hf O O Hf O O Hf Hf O Hf O O O Hf O Hf O O Hf Ta O O Pa O O O O Ta O O O Pa O", "tags": "01001000000011111010000110011010001111010101011010101011001001100001111011121212221222222221112211222112122112121211121212221112211121211112122111111111111111", "positions_angstrom": [[1.001, 0.464, 6.229], [0.612, 9.083, 10.157], [0.733, 9.462, 5.602], [10.414, 1.648, 5.887], [2.616, 8.872, 11.822], [9.079, 9.995, 8.566], [3.467, 5.588, 7.441], [7.79, 6.24, 5.241], [2.524, 7.428, 5.616], [0.857, 7.606, 7.554], [3.625, 1.691, 6.692], [9.263, 5.832, 5.823], [9.167, 2.015, 12.178], [3.876, 8.978, 12.837], [6.443, 1.366, 12.12], [7.287, 3.873, 12.09], [7.009, 6.528, 11.592], [1.061, 4.887, 7.79], [1.214, 2.214, 12.699], [0.24, 6.236, 8.183], [2.949, 3.075, 7.179], [9.174, 3.035, 7.92], [0.988, 7.881, 5.951], [6.822, 5.02, 11.039], [4.26, 3.478, 10.432], [4.939, 6.402, 5.292], [7.831, 2.153, 5.863], [0.135, 2.287, 11.473], [10.255, 6.163, 9.698], [4.55, 7.909, 7.373], [5.001, 2.434, 9.468], [6.599, 3.22, 7.92], [0.977, 0.293, 7.835], [2.572, 4.368, 8.053], [7.667, 2.344, 11.672], [0.114, 10.377, 9.216], [0.253, 5.468, 11.066], [7.314, 8.999, 10.441], [10.41, 6.859, 5.231], [5.21, 8.348, 12.129], [3.802, 6.824, 6.408], [7.84, 2.258, 10.055], [9.294, 2.764, 6.297], [7.727, 4.794, 9.69], [5.089, 1.95, 6.025], [6.261, 7.863, 11.004], [2.959, 4.061, 9.624], [7.906, 3.385, 8.898], [0.168, 8.177, 12.746], [3.947, 0.714, 7.926], [4.232, 0.094, 13.072], [9.305, 6.053, 7.448], [0.232, 1.184, 10.238], [6.349, 5.993, 7.403], [9.905, 3.192, 14.55], [4.841, 1.076, 11.918], [7.565, 9.588, 8.897], [6.233, 4.165, 5.466], [1.499, 6.552, 11.302], [6.339, 5.727, 5.796], [6.504, 0.295, 8.671], [5.043, 0.857, 9.104], [1.195, 8.199, 11.463], [2.498, 0.951, 5.781], [7.126, 8.416, 7.878], [6.422, 2.822, 6.333], [9.533, 4.225, 5.571], [0.347, 3.836, 10.884], [5.516, 7.302, 9.669], [5.234, 4.72, 10.767], [4.629, 0.206, 10.537], [5.906, 7.376, 8.108], [1.851, 3.17, 18.62], [8.812, 3.209, 18.628], [2.602, 1.402, 17.957], [8.822, 7.151, 22.34], [5.3, 8.249, 18.581], [1.818, 8.406, 20.756], [5.698, 7.147, 15.298], [1.821, 0.431, 20.951], [3.571, 9.818, 21.24], [5.32, 8.406, 20.758], [7.429, 6.653, 15.967], [0.074, 6.002, 22.764], [3.57, 3.195, 22.711], [8.821, 5.679, 20.954], [0.071, 8.441, 22.713], [5.319, 3.155, 20.754], [7.067, 3.194, 22.71], [7.07, 8.444, 22.715], [3.572, 0.755, 22.764], [8.342, 5.346, 14.596], [3.491, 2.193, 14.978], [6.757, 2.83, 14.678], [3.571, 4.566, 21.24], [0.071, 9.816, 21.242], [0.121, 7.11, 18.89], [4.328, 8.809, 16.854], [0.071, 3.193, 22.709], [7.07, 0.754, 22.769], [1.821, 3.156, 20.755], [6.937, 9.624, 19.014], [0.176, 4.446, 19.048], [3.572, 6.004, 22.767], [3.432, 4.341, 19.16], [8.82, 8.406, 20.758], [5.323, 0.43, 20.95], [0.085, 0.469, 17.324], [4.712, 3.123, 17.252], [5.32, 5.68, 20.951], [3.726, 5.077, 15.077], [7.07, 9.817, 21.244], [1.618, 9.594, 16.969], [1.822, 7.151, 22.338], [5.007, 3.58, 15.412], [7.314, 1.889, 18.947], [7.202, 0.611, 17.565], [8.82, 0.43, 20.955], [5.489, 0.64, 16.564], [5.321, 1.902, 22.338], [6.496, 4.763, 16.444], [8.821, 1.902, 22.34], [5.32, 7.152, 22.34], [7.069, 6.005, 22.764], [3.543, 9.275, 19.159], [5.352, 4.587, 18.394], [7.205, 4.536, 19.15], [0.071, 0.754, 22.765], [1.822, 1.903, 22.338], [7.106, 7.403, 17.922], [0.123, 9.656, 19.04], [1.753, 8.35, 18.613], [7.069, 4.567, 21.24], [0.03, 1.952, 18.609], [0.072, 4.567, 21.239], [8.855, 9.9, 17.195], [9.326, 7.163, 16.854], [0.461, 6.064, 15.049], [8.902, 8.262, 18.511], [1.824, 5.681, 20.948], [0.306, 5.81, 17.243], [3.567, 8.445, 22.71], [8.82, 3.156, 20.756], [3.818, 7.014, 15.76], [8.303, 3.609, 15.422], [1.052, 1.223, 15.681], [8.393, 7.836, 14.513], [1.495, 3.04, 14.684], [3.432, 8.358, 14.27], [9.086, 4.502, 17.018], [1.446, 3.943, 16.734], [9.72, 5.661, 12.291], [9.769, 6.822, 13.825], [4.053, 2.539, 11.79], [2.102, 6.896, 17.196], [8.589, 2.004, 16.732], [3.434, 0.295, 16.41], [4.683, 6.439, 17.956]]}, "structure_after_r2SCAN": {"cell_angstrom": [10.5, 10.5, 28.0], "elements": "Si O O O O O O O O O Si Si O Si O O O O O Si O O Si Si Si O O Si O O O O O Si Si Si Si O O O Si O Si O O Si O Si O O O O O O O Si Si O O Si O Si Si O O Si O O O O O Si Hf Hf O Hf Hf O O O Hf O Hf O O O O O O O O O O O Hf Hf O O O O O O O O O O O Hf O O O Hf O Hf Hf O Hf O O Hf O Hf Hf O O Hf O O Hf O O Hf Hf O Hf O O O Hf O Hf O O Hf Ta O O Pa O O O O Ta O O O Pa O", "tags": "01001000000011111010000110011010001111010101011010101011001001100001111011121212221222222221112211222112122112121211121212221112211121211112122111111111111111", "positions_angstrom": [[1.001, 0.464, 6.229], [0.684, 9.113, 10.057], [0.733, 9.462, 5.602], [10.414, 1.648, 5.887], [2.747, 8.92, 11.647], [9.079, 9.995, 8.566], [3.467, 5.588, 7.441], [7.79, 6.24, 5.241], [2.524, 7.428, 5.616], [0.857, 7.606, 7.554], [3.625, 1.691, 6.692], [9.263, 5.832, 5.823], [9.22, 2.064, 12.163], [3.935, 9.037, 12.737], [6.489, 1.401, 12.148], [7.337, 3.911, 12.065], [7.05, 6.54, 11.58], [1.061, 4.887, 7.79], [1.314, 2.326, 12.579], [0.24, 6.236, 8.183], [2.949, 3.075, 7.179], [9.174, 3.035, 7.92], [0.988, 7.881, 5.951], [6.861, 5.042, 11.007], [4.292, 3.509, 10.399], [4.939, 6.402, 5.292], [7.831, 2.153, 5.863], [0.171, 2.345, 11.42], [10.236, 6.242, 9.684], [4.55, 7.909, 7.373], [4.993, 2.453, 9.427], [6.599, 3.22, 7.92], [0.977, 0.293, 7.835], [2.572, 4.368, 8.053], [7.711, 2.372, 11.676], [0.111, 10.402, 9.192], [0.304, 5.534, 11.007], [7.364, 9.007, 10.436], [10.41, 6.859, 5.231], [5.294, 8.406, 12.112], [3.802, 6.824, 6.408], [7.838, 2.266, 10.058], [9.294, 2.764, 6.297], [7.759, 4.808, 9.662], [5.089, 1.95, 6.025], [6.317, 7.877, 10.992], [2.968, 4.086, 9.626], [7.906, 3.385, 8.898], [0.32, 8.318, 12.609], [3.947, 0.714, 7.926], [4.269, 0.144, 13.056], [9.305, 6.053, 7.448], [0.233, 1.216, 10.207], [6.349, 5.993, 7.403], [10.12, 3.488, 14.351], [4.891, 1.131, 11.91], [7.565, 9.588, 8.897], [6.233, 4.165, 5.466], [1.593, 6.588, 11.184], [6.339, 5.727, 5.796], [6.504, 0.295, 8.671], [5.051, 0.873, 9.093], [1.319, 8.248, 11.324], [2.498, 0.951, 5.781], [7.126, 8.416, 7.878], [6.422, 2.822, 6.333], [9.533, 4.225, 5.571], [0.336, 3.901, 10.816], [5.542, 7.317, 9.674], [5.277, 4.741, 10.726], [4.67, 0.249, 10.544], [5.906, 7.376, 8.108], [2.08, 3.477, 18.385], [9.035, 3.53, 18.41], [2.743, 1.684, 17.715], [9.055, 7.506, 22.088], [5.53, 8.57, 18.341], [2.051, 8.76, 20.504], [5.863, 7.381, 15.109], [2.055, 0.786, 20.698], [3.804, 10.172, 20.987], [5.554, 8.76, 20.506], [7.588, 6.911, 15.786], [0.307, 6.356, 22.511], [3.804, 3.549, 22.458], [9.054, 6.034, 20.702], [0.304, 8.796, 22.46], [5.552, 3.51, 20.502], [7.3, 3.548, 22.458], [7.304, 8.799, 22.463], [3.805, 1.109, 22.512], [8.489, 5.592, 14.422], [3.682, 2.414, 14.816], [6.976, 2.99, 14.58], [3.804, 4.921, 20.987], [0.304, 10.171, 20.99], [0.336, 7.451, 18.657], [4.52, 9.067, 16.596], [0.305, 3.548, 22.456], [7.303, 1.109, 22.517], [2.055, 3.511, 20.502], [7.162, 9.955, 18.765], [0.411, 4.784, 18.805], [3.805, 6.358, 22.514], [3.637, 4.683, 18.918], [9.053, 8.76, 20.506], [5.556, 0.785, 20.698], [0.328, 0.805, 17.124], [4.898, 3.369, 17.098], [5.553, 6.035, 20.699], [3.931, 5.259, 14.884], [7.304, 10.171, 20.992], [1.825, 9.874, 16.731], [2.056, 7.506, 22.086], [5.21, 3.773, 15.256], [7.512, 2.228, 18.71], [7.438, 0.94, 17.344], [9.053, 0.784, 20.703], [5.671, 0.909, 16.435], [5.555, 2.256, 22.086], [6.672, 5.0, 16.255], [9.054, 2.257, 22.087], [5.554, 7.506, 22.088], [7.302, 6.36, 22.512], [3.773, 9.653, 18.869], [5.573, 4.854, 18.2], [7.442, 4.878, 18.912], [0.305, 1.109, 22.512], [2.055, 2.258, 22.085], [7.328, 7.734, 17.698], [0.367, 9.989, 18.811], [1.976, 8.658, 18.383], [7.303, 4.922, 20.987], [0.249, 2.291, 18.411], [0.305, 4.922, 20.986], [9.1, 10.227, 16.974], [9.531, 7.458, 16.622], [0.665, 6.275, 14.877], [9.133, 8.593, 18.261], [2.057, 6.036, 20.695], [0.506, 6.107, 17.039], [3.8, 8.8, 22.457], [9.053, 3.51, 20.503], [3.995, 7.174, 15.616], [8.513, 3.859, 15.232], [1.245, 1.552, 15.465], [8.523, 8.067, 14.313], [1.7, 3.311, 14.49], [3.439, 8.393, 14.124], [9.276, 4.809, 16.802], [1.643, 4.224, 16.508], [9.811, 5.786, 12.234], [9.908, 7.015, 13.707], [4.115, 2.593, 11.772], [2.327, 7.149, 17.022], [8.852, 2.299, 16.538], [3.651, 0.52, 16.242], [4.928, 6.74, 17.773]]}, "run_times": ["melt and quench of 2 cells with the learned potential PET-MAD, 64 runs (158 atoms): 1,996 to 6,061 s each on 4 vCPUs (AMD EPYC, Intel Xeon).", "r²SCAN relaxation, 128 runs (158 atoms): 222 to 3,724 s each on 16 vCPUs (AMD EPYC, Intel Xeon).", "HSE06 single point, 4 runs (158 atoms): 370 to 707 s each on 16 vCPUs (AMD EPYC, Intel Xeon)."]}